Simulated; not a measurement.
{"formula": "C12H22Cl2MgN10O6", "space_group": "P-1", "property": "spin–orbit splittings at the band edges", "method": {"name": "r²SCAN with spin–orbit coupling", "program": "dft", "known_error": "In our tests on 11 semiconductors with no atom heavier than tellurium, r²SCAN's split-off energies were typically 5% under the measured ones (in Carrier and Wei, arXiv:cond-mat/0403409), while its gaps are usually too narrow, and its spin splittings have had only one test against measurement (Sakano et al., arXiv:1205.3005)."}, "notes": ["The bands, and so the gap, were made self-consistent with spin–orbit coupling, with no atom moved.", "The crystal has an inversion, which with time reversal keeps every level twofold, so no band's spins are split.", "Coordinates of k are in the reciprocal axes of the conventional cell.", "The remaining notes are on the crystal's structure and ground state.", "In a crystal of molecules, the gap in r²SCAN+rVV10 was typically 35 to 45% narrower than by G₀W₀ in our tests."], "caution": "The crystal's structure or ground state is in some doubt; see the notes after the results.", "values": {"r²SCAN_gap_without_the_coupling_eV": 3.18, "r²SCAN_gap_with_the_coupling_eV": 3.18, "valence_top_at": "zone-boundary point k = (0.5, 0, 0)", "conduction_bottom_at": "zone-boundary point k = (0, 0.5, −0.5)", "valence_spin_splitting_meV": 0, "valence_spin_splitting_coefficient_α_eV_Å": 0, "conduction_spin_splitting_meV": 0, "conduction_spin_splitting_coefficient_α_eV_Å": 0}, "structure": {"cell": {"a": 7.041, "b": 8.486, "c": 9.365, "alpha": 92.97, "beta": 90.9, "gamma": 110.11}, "sites": [["Mg", "1a", 0, 0, 0], ["C", "2i", 0.188, 0.47, 0.3179], ["C", "2i", 0.2314, 0.5002, 0.4631], ["C", "2i", 0.3392, 0.0893, 0.5339], ["C", "2i", 0.3869, 0.6442, 0.5131], ["C", "2i", 0.4523, 0.72, 0.2718], ["C", "2i", 0.5, 0.2429, 0.5831], ["O", "2i", 0.0626, 0.1883, 0.8596], ["O", "2i", 0.2126, 0.9208, 0.9004], ["O", "2i", 0.2313, 0.1661, 0.1363], ["N", "2i", 0.108, 0.8498, 0.533], ["N", "2i", 0.1261, 0.8987, 0.4019], ["N", "2i", 0.2411, 0.967, 0.6182], ["N", "2i", 0.2708, 0.049, 0.3984], ["N", "2i", 0.3, 0.5802, 0.228], ["H", "2i", 0.004, 0.1722, 0.7606], ["H", "2i", 0.0691, 0.3609, 0.2707], ["H", "2i", 0.1306, 0.3087, 0.8802], ["H", "2i", 0.1416, 0.4105, 0.5347], ["H", "2i", 0.2288, 0.9362, 0.796], ["H", "2i", 0.2335, 0.8153, 0.9164], ["H", "2i", 0.258, 0.1318, 0.232], ["H", "2i", 0.2737, 0.5581, 0.1176], ["H", "2i", 0.3642, 0.2276, 0.1017], ["H", "2i", 0.4191, 0.6698, 0.6273], ["H", "2i", 0.468, 0.2011, 0.811], ["Cl", "2i", 0.2992, 0.5796, 0.8988]], "relaxed_in": "r²SCAN+rVV10", "starting_structure": "a measured one from the Crystallography Open Database"}, "ground_state": {"method": "r²SCAN+rVV10", "program": "dft", "energy_above_hull_meV_per_atom": 200, "magnetic_order": "none"}, "notes_on_the_results": {"notes": ["Without the coupling, neither edge is a threefold level that lies clear of the other bands, so no split-off energy is given.", "The remaining notes are on the crystal's structure and ground state.", "The crystal's relaxation moved far from the starting structure.", "Its volume ends 6% smaller than in the measured structure from which it began. The calculation leaves out thermal and zero-point expansion."]}, "run_times": {"this_property": ["r²SCAN single point, 2 runs (53 atoms): 8 s (24 k-points) and 16 s (80 k-points) on 16 vCPUs (AMD EPYC).", "r²SCAN single point with band energies, 3 runs (53 atoms, 24 k-points): from 10 s (bands at 15 k-points) to 30 s (bands at 107 k-points) on 16 vCPUs (AMD EPYC), summing to 67 s.", "r²SCAN+SOC single point with band energies (53 atoms, 24 k-points, with a search for the band edges over many further k-points): 24 s on 16 vCPUs (AMD EPYC).", "Together these used 31 vCPU-minutes."]}}